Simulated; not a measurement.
{"formula": "CaAg4In2", "space_group": "R-3m", "property": "plasma frequency and Fermi velocity", "method": {"name": "r²SCAN", "program": "The DFT code and BoltzTraP2 26.3.1", "known_error": "In our tests on 28 metals, its plasma frequencies missed the measured ones by 13% in the median and were mostly too high, most of all in the magnets Fe and FeSn, at 1.7 and 2.6 times the measured."}, "notes": ["BoltzTraP2 interpolated the bands from 1030 irreducible k-points. The sums over the Fermi surface are at 300 K, without spin–orbit coupling. The plasma frequency is Drude's, unscreened. All electrons are taken to have one mean free path λ, which isn't calculated. Correlations that make electrons heavier are left out."], "structure": {"cell": {"a": 4.735, "c": 23.67}, "sites": [["Ca", "3a", 0, 0, 0], ["Ag", "6c", 0, 0, 0.1371], ["Ag", "6c", 0, 0, 0.4365], ["In", "6c", 0, 0, 0.2568]], "relaxed_in": "r²SCAN", "starting_structure": "a calculated one from the Alexandria database"}, "values": {"plasma_frequency_eV": 5.68, "rms_fermi_velocity_1e5_m_per_s": 8.89, "resistivity_times_mean_free_path_1e-16_ohm_m2": 14.2, "lowest_plasma_frequency_eV": 4.75, "highest_plasma_frequency_eV": 6.1, "resistivity_times_mean_free_path_along_best_axis_1e-16_ohm_m2": 13.1, "resistivity_times_mean_free_path_along_worst_axis_1e-16_ohm_m2": 17.3}, "ground_state": {"method": "r²SCAN", "program": "dft", "energy_above_hull_meV_per_atom": 93, "magnetic_order": "none"}, "notes_on_the_results": {"notes": ["The plasma frequency is 6.10 eV in the ab plane and 4.75 along c, with a root mean square of 5.68. On their own k-mesh, these sums have 0.34 states per eV and atom at the Fermi level.", "The resistivity times λ is 13.1 × 10⁻¹⁶ Ω m² in the ab plane and 17.3 along c, with a harmonic mean of 14.2."]}, "run_times": {"this_property": ["r²SCAN single point with band energies, 2 runs (7 atoms, 338 k-points): 14 s (bands at 58 k-points) and 20 s (bands at 144 k-points) on 4 vCPUs (AMD EPYC).", "r²SCAN single point with band energies, 5 runs (7 atoms, 338 k-points): from 12 s (bands at 320 k-points) to 21 s (bands at 1,030 k-points) on 16 vCPUs (AMD EPYC), summing to 77 s.", "BoltzTraP2, band interpolation and Boltzmann transport, 4 runs (7 atoms, 5 bands): from 12 s (58 irreducible k-points) to 23 s (1,030 irreducible k-points) on 4 vCPUs (AMD EPYC), summing to 61 s.", "Together these used 27 vCPU-minutes."]}}